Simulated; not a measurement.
{"formula": "URu2Si2", "space_group": "I4/mmm", "property": "relaxed structure and ground state", "method": {"name": "PBE", "program": "dft", "in_general": "The crystal is relaxed with density functional theory in a plane-wave PAW code, using PBE, a GGA functional, with spin. DFT starts from a learned potential's guess (PET-MAD or PET-OMat) where that lies near the starting structure, and from the starting structure too where the guess goes far. A few collinear magnetic orders are tried wherever a moment survives, and the relaxation keeps the starting symmetry unless such an order lowers it. All this is at 0 K, for perfectly ordered crystals, without zero-point energy, spin–orbit coupling, a Hubbard U or long-range dispersion forces.", "caveats": ["The moments on uranium are the spins alone, without the orbital moment, which opposes the spin and is usually as large or larger. The real moments on uranium, and their order, may be quite different, and in many such metals they vanish.", "Spin–orbit coupling, which is left out, splits the 5f bands of uranium, and DFT can miss strong correlation in them, so the real states at the Fermi level may be quite different."]}, "notes": ["The moments on uranium are the spins alone, without the orbital moment, which opposes the spin and is usually as large or larger. The real moments on uranium, and their order, may be quite different, and in many such metals they vanish.", "Uranium has no stable isotope, so this crystal is radioactive."], "structure": {"cell": {"a": 4.151, "c": 9.569}, "sites": [["U", "2a", 0, 0, 0], ["Ru", "4d", 0, 0.5, 0.25], ["Si", "4e", 0, 0, 0.3733]], "relaxed_in": "PBE", "starting_structure": "a measured one from the Crystallography Open Database", "before_relaxation": {"space_group": "I4/mmm", "cell": {"a": 4.13, "c": 9.6}, "sites": [["U", "2a", 0, 0, 0], ["Ru", "4d", 0, 0.5, 0.25], ["Si", "4e", 0, 0, 0.371]]}}, "values": {"volume_Å3_per_atom": 16.49, "density_g_per_cm3": 10.0, "formation_energy_eV_per_atom": -0.667, "band_gap_eV": 0.0, "magnetic_order": "antiferromagnetic", "net_spin_moment_μB_per_formula_unit": 0.0, "largest_atomic_spin_moment_μB": 1.82}, "measured": ["Measured at an unlisted temperature: a = 4.130 Å and c = 9.600 Å (Burlet et al., Journal of Magnetism and Magnetic Materials 108, 202, 1992; COD 1539916). The relaxed volume is 0.7% larger. In the measured cell, the relaxed fractional coordinates put every atom within 0.03 Å of its measured place."], "notes_on_the_results": {"notes": ["Relaxed URu₂Si₂: space group I4/mmm, 5 atoms in the primitive cell, 16.49 Å³ per atom, 10.00 g/cm³", "Neighbours: U has 8 Ru at 3.17 Å and 8 Si at 3.18 Å [2 more Si at 3.57 Å]. Ru has 4 Si at 2.39 Å, 4 Ru at 2.94 Å and 4 U at 3.17 Å. Si has 4 Ru at 2.39 Å, 1 Si at 2.42 Å and 4 U at 3.18 Å [1 more U at 3.57 Å].", "Formation energy: −0.667 eV per atom, from α-U (space group Cmcm), hcp Ru (space group P6_3/mmc) and Si (space group Fd-3m).", "Magnetism: antiferromagnetic, with no net moment. Spins are opposed in all of the U–U pairs at 4.15 Å and in half at 5.61 Å. The spins form alternating (110) layers, 2.9 Å apart. The moments within atomic spheres, whose radii are about 0.4 of each atom's shortest bond and so grow with it, are U ±1.82 μB.", "This is the lowest state found from five collinear starts. On the structure relaxed from parallel spins, rougher runs with fewer k-points give the states these energies in meV per U, by the share of U–U pairs that are opposed: this order (all at 4.15 Å and half at 5.61 Å), −12.3; parallel, 0; half at 4.15 Å and half at 5.61 Å, +5.1; none at 4.15 Å and all at 5.61 Å, +97. With each relaxed and with the full k-points, this state lies 16.0 meV per U below parallel spins. The list leaves out the state without moments, which lies at +150.", "Band gap (PBE): none, so it is a metal. The density of states at the Fermi level, averaged over about 0.1 eV, is 0.95 per eV per atom. Spin–orbit coupling, which is left out, splits the 5f bands of uranium, and DFT can miss strong correlation in them, so the real states at the Fermi level may be quite different."]}, "run_times": {"this_calculation": ["PBE single point, 11 runs: from 4 s (5 atoms, 400 k-points, light settings) to 34 s (10 atoms, 256 k-points, spin-polarised, light settings) on 4 vCPUs, summing to 3.0 min.", "PBE single point (10 atoms, 576 k-points, spin-polarised): 16 s on 16 vCPUs (AMD EPYC).", "PBE relaxation (5 atoms, 512 k-points, spin-polarised, 6 steps): 39 s on 4 vCPUs (AMD EPYC).", "PBE relaxation (10 atoms, 240 k-points, spin-polarised, 5 steps): 20 s on 16 vCPUs (AMD EPYC).", "PBE single point with band energies (10 atoms, 576 k-points, bands at 240 k-points, spin-polarised): 30 s on 16 vCPUs (AMD EPYC).", "Together these used 32 vCPU-minutes."]}}